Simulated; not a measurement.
{"formula": "Sb2O5", "space_group": "C2/c", "property": "quasiparticle band gap", "method": {"name": "G₀W₀ from r²SCAN, without phonons or spin–orbit coupling, but for the values that name the coupling", "program": "dft", "known_error": "In our tests on 25 oxides such as SnO₂, CaO and LaAlO₃, G₀W₀ from r²SCAN missed 12 measured band gaps by 0.4 eV on average, either way, and lay 0.3 above 13 edges of absorption."}, "notes": ["For the gap with spin–orbit coupling, each band edge is moved as the coupling moves it in r²SCAN.", "Excitons absorb light below this gap: by some tens of meV in a covalent semiconductor, by up to several tenths of an eV in an oxide, and by 1 to 4 eV where molecular ions or separate groups, such as NO₂⁻ or VO₄³⁻, hold them.", "The DFT code gives the quasiparticle levels, and our own scripts extrapolate them in plane waves and k-points and interpolate them onto a denser mesh of k-points.", "Coordinates of k are in the reciprocal axes of the conventional cell."], "caution": "Some of these results are doubtful; see the notes after them.", "structure": {"cell": {"a": 12.697, "b": 4.807, "c": 5.447, "beta": 103.74}, "sites": [["Sb", "8f", 0.1381, 0.241, 0.2805], ["O", "4e", 0, 0.4191, 0.25], ["O", "8f", 0.1029, 0.0848, 0.951], ["O", "8f", 0.2026, 0.4209, 0.6234]], "relaxed_in": "r²SCAN", "starting_structure": "a measured one from the Crystallography Open Database"}, "values": {"band_gap_eV": 2.72, "gap_type": "indirect, but nearly direct", "valence_top_at": "near k = (0.24, 0, −0.15)", "conduction_bottom_at": "Γ", "least_direct_gap_eV": 2.76, "least_direct_gap_at": "Γ", "numerical_error_eV": 0.06, "quasiparticle_weight_at_valence_top": 0.75, "quasiparticle_weight_at_conduction_bottom": 0.81, "gap_between_the_same_states_in_r²SCAN_eV": 1.36, "gap_between_the_same_states_with_bare_exchange_eV": 10.0, "band_gap_with_spin_orbit_eV": 2.73, "least_direct_gap_with_spin_orbit_eV": 2.77}, "measured": ["Measured on Sb2O5 (phase not stated): band gap 3.0 eV (anodic passive film on the metal)."], "ground_state": {"method": "r²SCAN", "program": "dft", "energy_above_hull_meV_per_atom": 0, "band_gap_eV": 1.36, "band_gap_with_spin_orbit_eV": 1.36, "magnetic_order": "none"}, "notes_on_the_results": {"notes": ["At their nearest, the two edges' k-points lie 0.19 Å⁻¹ apart.", "On 96 k-points, with the screening and the empty bands cut off at 100 eV, G₀W₀'s gap is an unconverged 2.52 eV. Extrapolating the mesh, from 48 and 96 points, changes that by 0.00 eV. Extrapolating the basis, by runs with harder PAW files and cutoffs of up to 260 eV on a coarser mesh, and by a remainder that is fitted to higher cutoffs in small cells, changes it by +0.20 eV. An edge lies between the mesh's points, where the correction is interpolated. The numerical error is about ±0.06 eV, mostly from the basis.", "G₀W₀ more than doubles r²SCAN's gap, so it depends more than usual on that start. In our tests on 14 such crystals, a start from HSE06 gave 0.1 to 1.3 eV more, with a median of 0.45.", "Spin–orbit coupling changes r²SCAN's gap by under 0.02 eV."]}, "run_times": {"this_property": ["G₀W₀@r²SCAN quasiparticle energies with their ground state, 3 runs (14 atoms): from 16 s (48 k-points, 427 bands, 100 eV screening cutoff) to 40 s (2×2×2 k-mesh, 1,609 bands, 260 eV screening cutoff) on 16 vCPUs (AMD EPYC), summing to 95 s.", "G₀W₀@r²SCAN quasiparticle energies with their ground state, 3 runs (14 atoms, 2×2×2 k-mesh): from 13 s (427 bands, 100 eV screening cutoff) to 49 s (849 bands, 165 eV screening cutoff) on 4 vCPUs (AMD EPYC), summing to 87 s.", "r²SCAN single point with band energies, 2 runs (14 atoms, 60 k-points): 7 s (bands at 1 k-point) and 8 s (bands at 27 k-points) on 4 vCPUs (AMD EPYC).", "r²SCAN+SOC single point with band energies (14 atoms, 60 k-points, with a search for the band edges over many further k-points): 12 s on 16 vCPUs (AMD EPYC).", "Together these used 35 vCPU-minutes."]}}